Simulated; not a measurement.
{"formula": "MgMoTeO6", "space_group": "P2_12_12", "property": "point defect", "of": {"defect": "Mo on Te's site"}, "method": {"name": "DD-RSH-CAM supercell at one k-point, with the atoms held where r²SCAN+rVV10 left them after a search in PBEsol, and corrected for its size", "program": "VASP 6.6.1, with our DFT code for the band gap and the permittivities, and pydefect 0.10.1 for the correction", "known_error": "This sort of defect wasn't checked systematically, but donors' levels deeper than 0.1 eV were 0.4 eV from measured ones on average, and anion vacancies' 0.2 eV."}, "notes": ["Charges from +2 to −4 were calculated, in a supercell of 72 atoms whose images lie 10.3 Å apart. There, at one mean-value k-point, away from Γ, VASP relaxed 27 defect structures with PBEsol, and then, with r²SCAN+rVV10, the best at each charge that the defect held. A relaxation stops, often at its first step in the second functional, once it is predicted to gain under 4 meV more in the first or 8 meV in the second, and that gain is counted. One that runs out of steps may have up to 50 meV left. The size correction (after Kumagai and Oba) uses a static permittivity of 6 to 21 by axis.", "Each charge's spin was chosen at a k-point that splits degenerate levels, and in PBEsol unless another came close there, so a higher one may be the true one. Only the nearest neighbours are listed, so longer bonds may be left out.", "The remaining notes are on the crystal's structure and ground state.", "In a wide-gap oxide of Ti, V, Nb, Ta, Mo or W, the gap in r²SCAN+rVV10 is typically 0 to 15% below the measured edge of absorption, by our tests."], "caution": "Some of these results are doubtful; see the notes after them.", "structure": {"cell": {"a": 5.02, "b": 5.255, "c": 8.816}, "sites": [["Mg", "2a", 0, 0, 0.0317], ["Mo", "2b", 0, 0.5, 0.6889], ["Te", "2b", 0, 0.5, 0.2465], ["O", "4c", 0.1492, 0.2831, 0.5721], ["O", "4c", 0.2233, 0.671, 0.1065], ["O", "4c", 0.2346, 0.1733, 0.2068]], "relaxed_in": "r²SCAN+rVV10", "starting_structure": "a measured one from the Crystallography Open Database"}, "values": {"host_band_gap_eV": 5.24, "stable_charges": null, "transition_levels": [{"charges": "+2/+1", "above_valence_band_eV": null, "below_conduction_band_eV": null}, {"charges": "+1/0", "above_valence_band_eV": null, "below_conduction_band_eV": null}, {"charges": "0/-1", "above_valence_band_eV": null, "below_conduction_band_eV": null}, {"charges": "-1/-3", "above_valence_band_eV": null, "below_conduction_band_eV": null}]}, "ground_state": {"method": "r²SCAN+rVV10", "program": "our DFT code", "energy_above_hull_meV_per_atom": 11, "magnetic_order": "none"}, "notes_on_the_results": {"notes": ["VASP then ran DD-RSH-CAM on eight of the defect's structures and on the perfect cell, with the atoms held. Those are the states that were stable in r²SCAN or might become so, with any other spin that lay lowest in PBEsol but that neither of the two could hold, and the hybrid hasn't tested any other charge. The valence-band top is the perfect cell's highest level, moved by r²SCAN's step from its k-point to the true top, and the gap of 5.2 eV is DD-RSH-CAM's by our DFT code. These values leave out spin–orbit coupling, which narrows the ground state's gap by 0.03 eV. DD-RSH-CAM's share of exact exchange falls from 100% at short range to 24% at long range, which is the inverse of the crystal's electronic permittivity, and is half way between at 0.4 Å. Where a band edge is made of d levels whose shell isn't full, DD-RSH-CAM's gap can be far too wide: by 1 to 3 eV in the monoxides from MnO to NiO (Liu et al., 2020, J. Phys.: Condens. Matter 32, 015502). In our tests it is 0.7 eV too wide in TiO₂, whose shell is empty, and in LiCoO₂, whose cobalt has no moment, it is 6.5 eV where HSE06 gives 4.2.", "As the Fermi level rises through the gap, the defect's charge seems to go from +2 to +1, then 0, then −1, then −3. (+2/+1) isn't settled, and came out 1.91 eV above the valence-band top and 3.33 eV below the conduction-band bottom. (+1/0) isn't settled, and came out 2.82 eV above the valence-band top and 2.43 eV below the conduction-band bottom. (0/−1) isn't settled, and came out 3.72 eV above the valence-band top and 1.53 eV below the conduction-band bottom. (−1/−3) isn't settled, and came out 5.20 eV above the valence-band top and 0.04 eV below the conduction-band bottom. It takes more than one electron at once (negative U), and there the charge −2 lies 2.32 eV higher.", "Counting from the valence-band top, the study from r²SCAN+rVV10's energies, in HSE06's gap of 4.2 eV, has (+2/+1) at 1.81 eV; (+1/0) at 2.57 eV; (0/−1) at 3.32 eV. That puts (+2/+1) 2.38 eV, (+1/0) 1.62 eV and (0/−1) 0.87 eV below HSE06's conduction-band bottom.", "At a charge of +2, it has 4 O at 1.77 to 1.88 Å, where Te had 4 O at 1.89 to 2.11 Å, and lies 0.3 Å off the site, and 2 O atoms have moved 0.7 Å towards the defect's site. At a charge of +1, with one unpaired electron and 90% of the atoms' spin on one Mo, it has 4 O at 1.81 to 2.00 Å, where Te had 4 O at 1.89 to 2.11 Å, and 2 O atoms have moved 0.7 Å towards the defect's site. At a charge of 0, with two unpaired electrons and 92% of the atoms' spin on one Mo, it has 6 O at 1.89 to 2.26 Å, where Te had 4 O at 1.89 to 2.11 Å. At a charge of −1, with three unpaired electrons and 89% of the atoms' spin on one Mo, it has 6 O at 2.03 to 2.28 Å, where Te had 4 O at 1.89 to 2.11 Å. At a charge of −3, with one unpaired electron and 76% of the atoms' spin on three Mo, it has 7 O at 2.02 to 2.22 Å, where Te had 4 O at 1.89 to 2.11 Å, and lies 0.3 Å off the site, and 3 O atoms have moved 0.7 to 0.9 Å off their sites.", "At a charge of −3, DD-RSH-CAM leaves a force of 2.2 eV/Å, net of any in the perfect cell, on an atom, so that state might gain up to some tenths of an eV by relaxing.", "Where Mo has a partly filled d or f shell, its levels are less sure, since its structures and spins come from semilocal functionals, and a hybrid too can misplace such a shell. At a charge of −2 a state with four unpaired electrons lay lowest in PBEsol, but had some of its charge in a band. So the one that was kept, with no unpaired electrons, may be an excited state, and that charge more stable than it seems. At a charge of −3 the host's own atoms have taken moments in the hybrid, which the runs without spin lack. That can make it far too stable, so these levels and energies can't be trusted. That near the conduction-band bottom, and at so high a charge, (−1/−3) may not lie in the gap at all, given the error of the correction for the cell's size.", "These further numbers aren't settled. Another state at a charge of −2 isn't counted, since a carrier is held only weakly or loosely, and a distortion that wasn't calculated might trap it. If it is counted, then by DD-RSH-CAM's own states, at +2, +1, 0, −1, −2, −3 and −4, the uncounted state at a charge of −2 misses being stable by 0.09 eV."]}, "run_times": {"this_property": ["Our DFT code, r²SCAN DFPT permittivity and Born charges with their ground state (18 atoms, 48 k-points, further k-points of its own for the field's response): 19 s on 16 vCPUs (AMD EPYC).", "Our DFT code, RPA@r²SCAN dielectric matrix at one q-point with its ground state (18 atoms, 4 k-points, 970 empty bands, 150 eV screening cutoff): 47 s on 16 vCPUs (AMD EPYC).", "Our DFT code, DD-RSH-CAM single point (18 atoms, 24 k-points): 26 s on 16 vCPUs (AMD EPYC).", "Our DFT code, DD-RSH-CAM's screened stand-in single point with band energies (18 atoms, 24 k-points, bands at 6 k-points): 91 s on 16 vCPUs (AMD EPYC).", "Our DFT code, r²SCAN single point, 2 runs (18 atoms): 19 s (48 k-points) and 27 s (150 k-points) on 4 vCPUs (AMD EPYC).", "Our DFT code, r²SCAN single point with band energies (18 atoms, 48 k-points, bands at 72 k-points): 12 s on 16 vCPUs (AMD EPYC).", "Our DFT code, r²SCAN single point with band energies, 3 runs (18 atoms): from 19 s (48 k-points, bands at 27 k-points) to 22 s (72 k-points, bands at 4 k-points) on 4 vCPUs (AMD EPYC), summing to 63 s.", "Our DFT code, HSE06 single point with band energies (18 atoms, 24 k-points, bands at 6 k-points): 81 s on 16 vCPUs (AMD EPYC).", "Our DFT code, r²SCAN DFPT Γ-point phonons, permittivity and Born charges with their ground state (18 atoms, 48 k-points, further k-points of its own for the field's response): 58 s on 16 vCPUs (AMD EPYC).", "pydefect, finite-size charge corrections, 36 runs: 2 to 3 s each on 4 vCPUs (AMD EPYC), summing to 82 s.", "Its runs, timed or not, include those on the perfect crystal, and the semilocal search for the defect's structures."]}}